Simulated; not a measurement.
{"formula": "Ce6CO5", "space_group": "C2/m", "property": "orbital make-up of the electronic states", "method": {"name": "r²SCAN, with Löwdin's projections of the states", "program": "our DFT code", "known_error": "In our tests on 61 crystals, our DFT code and VASP agreed within 0.05 eV on a centre and 1 point on a share nine times in ten, but another choice of orbitals often changes a share by 10 to 60% of itself, and typically moves a centre by 0.1 eV, or by 0.3 for an early metal's d and 0.7 for a metal's p."}, "notes": ["Our DFT code projects the states on free atoms' orbitals, made orthogonal by Löwdin's method, and our own script averages over energy, so counts and shares are approximate.", "A shell's centre is the mean energy of the middle 80% of its filled states, over all its element's atoms, and its marks are the means around their 10% and 90% points. Its count includes its share of the bonds, so a formally empty shell has one too.", "What a shell has below the lowest energy that is counted, as in the 2s bands of N, O and F, is left out, so its count can be short.", "Energies are from the Fermi level, and states are counted down to −12 eV. A shell may have gaps between its marks, so its centre is a mean and needn't be a level. Weight in a distant band can pull a mark far out, and the centre too.", "Densities of states are of both spins, and are converged to about 5%, except beside narrow peaks and in dips. Those at the Fermi level are averaged over about 0.1 eV, so beside a steep edge they take in its tail.", "The rest of the states lies in shells that aren't named, such as most elements' outer s, or in no orbital, as between the atoms. Most metals' empty p shells aren't projected on, so their neighbours' counts and shares take in part of that weight.", "The d shell of Ce is wide enough to take in part of the neighbours' states, so its weight in the filled states and at the Fermi level can be too high.", "These states are calculated without spin–orbit coupling, which would split Ce 4f.", "The remaining notes are on the crystal's structure and ground state.", "r²SCAN leaves the 4f electron of trivalent Ce at the Fermi level, which can make an insulator a metal. A partly filled 4f shell has several states in r²SCAN, and a calculation can end in one that is up to 0.1 eV per atom above the lowest.", "Without a U, r²SCAN can turn an insulating oxide or halide with moments into a metal.", "r²SCAN can give a metal moments that are too large, or that the real one lacks, and can choose the wrong order."], "caution": "The crystal's structure or ground state is in some doubt; see the notes after the results.", "structure": {"cell": {"a": 6.197, "b": 10.747, "c": 6.202, "beta": 109.59}, "sites": [["Ce", "4i", 0.2508, 0, 0.7513], ["Ce", "8j", 0.2501, 0.3336, 0.7495], ["C", "2a", 0, 0, 0], ["O", "2d", 0, 0.5, 0.5], ["O", "4g", 0, 0.3325, 0], ["O", "4h", 0, 0.1607, 0.5]], "relaxed_in": "r²SCAN", "starting_structure": "a calculated one from the Alexandria database"}, "values": {"filled_shells": {"Ce 5d": {"electrons_per_atom": 1.7, "centre_eV": -3.25, "lower_mark_eV": -6.6, "upper_mark_eV": -0.5}, "Ce 4f": {"electrons_per_atom": 1.1, "centre_eV": -0.73, "lower_mark_eV": -3.8, "upper_mark_eV": -0.1}, "C 2p": {"electrons_per_atom": 3.0, "centre_eV": -2.14, "lower_mark_eV": -2.6, "upper_mark_eV": -1.8}, "O 2p": {"electrons_per_atom": 4.7, "centre_eV": -5.43, "lower_mark_eV": -6.2, "upper_mark_eV": -4.7}}, "states_at_the_fermi_level_per_eV_per_atom": 0.88, "mean_states_per_eV_per_atom_in_ranges_from_the_fermi_level": {"−1.5 to 0 eV": 0.52, "−0.3 to 0 eV": 0.57, "0 to 0.3 eV": 0.89, "0 to 1.5 eV": 3.44}, "shares_at_the_fermi_level_percent": {"Ce 4f": 73, "Ce 5d": 25, "O 2p": 1, "C 2p": 1, "the rest": 1}, "states_at_the_fermi_level_per_eV_per_atom_of_its_element": {"Ce 5d": 0.43, "Ce 4f": 1.28, "C 2p": 0.055, "O 2p": 0.021}}, "ground_state": {"method": "r²SCAN", "program": "our DFT code", "energy_above_hull_meV_per_atom": 0, "magnetic_order": "antiferromagnetic", "kind_of_order_is_decided_in_this_method": false}, "notes_on_the_results": {"notes": ["Within 1.5 eV of the Fermi level the density of states, per eV and atom and averaged over about 0.1 eV, is highest (6.33) at +1.00 eV. Within 1.5 eV of the Fermi level it is lowest (0.14) at the lower end of that range.", "The remaining notes are on the crystal's structure and ground state.", "The magnetic order is undecided, since the lowest states are too close to rank with confidence."]}, "run_times": {"this_property": ["Our DFT code, r²SCAN single point with density of states (24 atoms, 144 k-points, 726-point k-mesh for the density of states, spin-polarised): 6.5 min on 16 vCPUs (Intel Xeon)."]}}